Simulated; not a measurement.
{"formula": "KPb2Cl5", "space_group": "P2_1/c", "property": "the optical frequencies, with the atoms that move in each", "method": {"name": "lattice dynamics at Γ, starting from the crystal as relaxed in vdW-DF2", "program": "VASP 6.6.1", "run_in": "vdW-DF2", "as_run": ["VASP calculated the vibrations at Γ from displacements in vdW-DF2, for the relaxed crystal."], "in_general": "The harmonic frequencies at the zone centre of the primitive cell are calculated in the ground state's own method and magnetic order, for a metal or an insulator. They leave out the longitudinal shift, anharmonicity and the rest of the zone, so they can't show that a crystal is stable. Against 15 or more crystals' measurements, r²SCAN's and HSE06's highest frequency was typically 2 or 3% off, more if soft. Our DFT code gives the force constants, or VASP the forces on displaced atoms, from which our own scripts take them. The scripts impose the crystal's symmetry and the acoustic sum rule, and find the modes."}, "notes": ["VASP calculated the vibrations at Γ from displacements in vdW-DF2, for the relaxed crystal."], "values": {"lowest_optical_vibration_at_Γ_in_cm⁻¹": 21, "highest_vibration_at_Γ_without_the_longitudinal_shift_in_cm⁻¹": 204}, "structure": {"cell": {"a": 9.017, "b": 8.195, "c": 12.923, "beta": 90.05}, "sites": [["K", "4e", 0.0092, 0.0456, 0.3279], ["Pb", "4e", 0.2427, 0.5629, 0.4949], ["Pb", "4e", 0.5097, 0.004, 0.3255], ["Cl", "4e", 0.0396, 0.1789, 0.087], ["Cl", "4e", 0.2609, 0.6891, 0.7182], ["Cl", "4e", 0.2644, 0.1576, 0.8118], ["Cl", "4e", 0.2745, 0.5383, 0.998], ["Cl", "4e", 0.4609, 0.1639, 0.1006]], "relaxed_in": "vdW-DF2", "starting_structure": "a measured one from the Crystallography Open Database"}, "notes_on_the_results": {"notes": ["Optical vibrations at Γ in cm⁻¹, each with the element that has the largest share of its kinetic energy: 21 (92% Pb), 28 (79% Pb), 31 (94% Pb), 31 (92% Pb), 33 (97% Pb), 36 (88% Pb), 36 (88% Pb), 36 (84% Pb), 40 (45% Pb), 41 (77% Pb), 41 (78% Pb), 42 (65% Pb), 45 (78% Pb), 46 (70% Pb), 50 (51% Cl), 51 (55% Pb), 51 (69% Pb), 53 (74% Pb), 59 (80% Pb), 62 (50% Pb), 62 (57% Pb), 63 (56% Cl), 69 (52% Cl), 70 (43% Cl), 70 (57% Cl), 70 (55% Cl), 71 (38% Cl), 72 (36% Pb), 74 (81% Cl), 76 (70% Cl), 80 (60% Cl), 83 (45% Pb), 84 (53% K), 84 (49% Cl), 85 (54% Cl), 87 (47% K), 91 (55% Cl), 93 (79% Cl), 93 (82% Cl), 96 (47% K), 97 (64% Cl), 97 (70% Cl), 99 (51% Cl), 100 (54% K), 102 (56% K), 102 (85% Cl), 103 (52% K), 104 (77% Cl), 106 (66% Cl), 106 (77% Cl), 108 (92% Cl), 110 (61% Cl), 113 (65% Cl), 115 (93% Cl), 116 (72% Cl), 116 (58% Cl), 118 (82% Cl), 121 (52% Cl), 122 (95% Cl), 123 (96% Cl), 125 (94% Cl), 126 (92% Cl), 126 (73% Cl), 129 (93% Cl), 131 (93% Cl), 133 (92% Cl), 137 (92% Cl), 137 (97% Cl), 141 (93% Cl), 141 (98% Cl), 141 (94% Cl), 146 (96% Cl), 147 (93% Cl), 148 (95% Cl), 149 (96% Cl), 149 (92% Cl), 152 (97% Cl), 153 (95% Cl), 155 (97% Cl), 158 (98% Cl), 160 (96% Cl), 163 (95% Cl), 165 (93% Cl), 167 (92% Cl), 177 (93% Cl), 183 (94% Cl), 183 (98% Cl), 184 (95% Cl), 194 (97% Cl), 196 (97% Cl), 198 (93% Cl), 203 (96% Cl), 204 (99% Cl). In a polar crystal these are the transverse frequencies.", "Each element's frequency in cm⁻¹, if one of its atoms moved in every primitive cell, all in step, with the other atoms held, as a root mean square over sites and directions: K 94, Pb 63 and Cl 131. The root mean square of all the frequencies at Γ, with the three acoustic ones as zero, is 114 cm⁻¹."]}, "run_times": {"this_calculation": ["VASP, vdW-DF2 forces in one displaced cell for Γ phonons, 48 runs (32 atoms, 12 k-points): 5.5 to 15 min each on 16 vCPUs, summing to 7.2 h."]}}